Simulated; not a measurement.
{"formula": "Sr(H2S)(SH)2", "space_group": "Pmc2_1", "property": "relaxed structure and formation energy", "method": {"name": "r²SCAN+rVV10", "program": "dft", "known_error": "On layered crystals in our tests, it missed measured formation enthalpies by 0.08 eV per atom and volumes by 1.9% on average. Its competing phases and elements may have used any of our builds. Put on one zero, their energies agreed within 0.13 meV per atom in nine of ten, but about one magnetic run in fifty ended in another state."}, "notes": ["A learned potential took the relaxation's first steps, and DFT finished it. No distortion of lower symmetry was looked for, except any that an order of spins or orbitals brings, so the crystal may be unstable against one.", "The hull is built from a list of measured and predicted phases of these elements, in the same method. Most of those were relaxed by a learned potential and then loosely by DFT, which in a few left the potential's cell as it was.", "The formation energy leaves out zero-point energy, which matters with so much hydrogen.", "A label such as H1 counts that element's sites, in the structure's order.", "Our list of phases has no other structure of this formula, so none was compared.", "The gap in r²SCAN+rVV10 is typically 20 to 30% too narrow, by our tests."], "structure": {"cell": {"a": 4.279, "b": 7.86, "c": 8.054}, "sites": [["Sr", "2a", 0, 0.126, 0], ["H", "2b", 0.5, 0.2094, 0.346], ["H", "2b", 0.5, 0.4674, 0.8557], ["H", "4c", 0.2274, 0.3735, 0.5926], ["S", "2a", 0, 0.2558, 0.6308], ["S", "2b", 0.5, 0.0525, 0.2794], ["S", "2b", 0.5, 0.3997, 0.0093]], "relaxed_in": "r²SCAN+rVV10", "before_relaxation": {"source": "a guess, made by putting other elements into another crystal's structure, and relaxing or resizing it with learned potentials", "space_group": "Pmc2_1", "cell": {"a": 4.315, "b": 7.957, "c": 8.191}, "sites": [["Sr", "2a", 0, 0.125, 0], ["H", "2b", 0.5, 0.2058, 0.3451], ["H", "2b", 0.5, 0.4711, 0.8729], ["H", "4c", 0.2235, 0.3774, 0.6013], ["S", "2a", 0, 0.2598, 0.6349], ["S", "2b", 0.5, 0.0509, 0.2808], ["S", "2b", 0.5, 0.396, 0.0197]]}}, "values": {"formation_energy_eV_per_atom": -0.759, "energy_above_hull_meV_per_atom": 0, "cohesive_energy_eV_per_atom": 3.32, "band_gap_eV": 4.18, "gap_is_direct": false, "least_direct_gap_eV": 4.29, "density_g_per_cm3": 2.3, "volume_Å3_per_atom": 16.93, "magnetic_order": "none", "dimensions_of_bonding": 2, "is_polar": true, "nearest_neighbours_Å": {"H–S": 1.34, "Sr–S": 3.04}, "neighbours": {"Sr": "8 S at 3.04 to 3.18 Å", "H1": "1 S at 1.34 Å, facing 2 S at 3.16 Å (S–H···S 113°, beyond van der Waals contact)", "H2": "1 S at 1.35 Å, facing 1 S at 2.98 Å (S–H···S 177°)", "H3": "1 S at 1.38 Å, facing 1 S at 2.23 Å (S–H···S 166°)", "S1": "2 H at 1.38 Å (90° apart) and 2 Sr at 3.14 and 3.18 Å (Sr–S–Sr 90°)", "S2": "1 H at 1.34 Å and 4 Sr (2 at 3.11 and 2 at 3.16 Å)", "S3": "1 H at 1.35 Å and 2 Sr at 3.04 Å (Sr–S–Sr 90°)"}, "lowest_mixture_of_other_formulas": [{"formula": "H2S", "space_group": "Pbcm", "share_of_atoms": 0.75, "formation_energy_eV_per_atom": -0.175, "structure_is_from": "the Materials Project"}, {"formula": "SrS", "space_group": "Fm-3m", "share_of_atoms": 0.25, "formation_energy_eV_per_atom": -2.489, "structure_is_from": "the Materials Project"}], "energy_above_that_mixture_meV_per_atom": -5}, "notes_on_the_results": {"notes": ["Through its 8 S, Sr shares faces with 4 Sr, and corners with 4 Sr.", "The strongest bonds, judged by their lengths, form layers, and the shortest contact between those is H–S at 2.23 Å. Between atoms other than H it is S–S at 3.59 Å.", "The formation energy is relative to fcc Sr (ferromagnetic in r²SCAN+rVV10, unlike the real metal; the moments lower that metal by about 8 meV per Sr atom), H₂ molecules and orthorhombic S₈.", "The relaxed crystal is itself among the listed phases, one built by analogy with a form of BaH₄S₃.", "No moments survive from a start with parallel spins.", "The band gap is indirect, from the zone-boundary point k = (0, 0.5, 0) to the zone-boundary point k = (0.5, 0, 0). The least direct gap lies at the zone-boundary point k = (0.5, 0, 0). Here k is in the reciprocal axes of the conventional cell."]}, "run_times": {"relaxation_and_ground_state": ["The learned potential PET-MAD, first guess at the structure, which DFT may not use (16 atoms): 16 s on 4 vCPUs (AMD EPYC).", "r²SCAN+rVV10 single point (16 atoms, 32 k-points, spin-polarised): 32 s on 4 vCPUs (Intel Xeon).", "r²SCAN+rVV10 relaxation, 2 runs (16 atoms): 5 s (160 k-points, 2 steps) and 10 s (32 k-points, 8 steps) on 16 vCPUs (AMD EPYC).", "r²SCAN+rVV10 single point with band energies (16 atoms, 32 k-points, bands at 49 k-points): 8 s on 16 vCPUs (Intel Xeon).", "r²SCAN+rVV10 single point with band energies (16 atoms, 32 k-points, bands at 12 k-points): 15 s on 4 vCPUs (Intel Xeon).", "Together these used 10 vCPU-minutes."]}}